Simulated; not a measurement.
{"formula": "BaFe12O19", "space_group": "P6_3/mmc", "property": "the gap and the moments in a hybrid functional", "method": {"name": "a hybrid functional, starting from the crystal as relaxed in r²SCAN+U (U = 2.5 eV on Fe)", "program": "dft", "settings": {"hybrid": "r2SCANh"}, "run_in": "r²SCANh", "as_run": ["The DFT code calculated the crystal as relaxed in r²SCAN+U, with no atom moved and in its magnetic order, in r²SCANh, which has 10% exact exchange at every range, with the rest of exchange and correlation from r²SCAN."], "in_general": "Bands and any moments are made self-consistent in the hybrid from the ground state's magnetic order, with atoms held and without spin–orbit coupling. The less a crystal screens, the more exact exchange it needs. In our tests against 125 nonmagnetic solids' measured gaps, HSE06 was mostly nearer where PBE0 gave under 5 eV, which averaged 0.5 too wide. PBE0 was nearer above. Beyond 6.5 eV both fell short. The DFT code gives the levels and the moments, and our own scripts find the band edges among them.", "caveats": ["Those differ slightly, which adds to the error of any difference between the runs, and can by itself fail a check."]}, "notes": ["The DFT code calculated the crystal as relaxed in r²SCAN+U, with no atom moved and in its magnetic order, in r²SCANh, which has 10% exact exchange at every range, with the rest of exchange and correlation from r²SCAN."], "values": {"band_gap_by_r²SCANh_in_eV": 2.22}, "structure": {"cell": {"a": 5.912, "c": 23.184}, "sites": [["Ba", "2c", "1/3", "2/3", 0.25], ["Fe", "2a", 0, 0, 0], ["Fe", "2b", 0, 0, 0.25], ["Fe", "4f", "1/3", "2/3", 0.5273], ["Fe", "4f", "1/3", "2/3", 0.6904], ["Fe", "12k", 0.1686, 0.3372, 0.1083], ["O", "4e", 0, 0, 0.1514], ["O", "4f", "1/3", "2/3", 0.0548], ["O", "6h", 0.818, 0.636, 0.25], ["O", "12k", 0.1566, 0.3132, 0.5521], ["O", "12k", 0.4977, -0.0046, 0.1494]], "relaxed_in": "r²SCAN+U (U = 2.5 eV on Fe)", "starting_structure": "a measured one from the Crystallography Open Database"}, "notes_on_the_results": {"notes": ["Band gap (r²SCANh): 2.22 eV, from the top of the valence bands at Γ in the majority spin to the bottom of the conduction bands at Γ in the other. The least direct gap within one spin is 2.63 eV, at Γ. r²SCAN+U's own gap is 1.80 eV, and its least direct gap within one spin is 2.19 eV.", "Moments in r²SCANh: Fe1 3.96 (3.96 before), Fe2 3.73 (3.73 before), Fe3 3.75 (3.75 before), Fe4 3.90 (3.90 before), Fe5 3.90 (3.90 before), O1 0.41 (0.38 before), O5 0.20 (0.18 before) μB, with a net moment of 20.00 μB per formula unit."]}, "run_times": {"this_calculation": ["r²SCANh single point (64 atoms, 9 k-points, spin-polarised): 1.7 min on 32 vCPUs (Intel Xeon).", "PBEsol+U single point (64 atoms, 9 k-points, spin-polarised): 28 s on 4 vCPUs (AMD EPYC).", "r²SCANh single point (64 atoms, 9 k-points, spin-polarised): 3.1 min on 32 vCPUs (AMD EPYC).", "Together these used 2.6 vCPU-hours."]}}